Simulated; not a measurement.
{"formula": "NbO(N2H6)F5·H2O", "space_group": "Pnma", "property": "relaxed structure and formation energy", "method": {"name": "r²SCAN+rVV10", "program": "dft", "known_error": "On molecular and organic crystals with hydrogen in our tests, none with a Hubbard U, it put 14 formation energies 0.1 eV per atom below their measured enthalpies, and made volumes 5% too small, on average. Its competing phases and elements may have used any of our builds. Put on one zero, their energies agreed within 0.13 meV per atom in nine of ten, but about one magnetic run in fifty ended in another state."}, "notes": ["A learned potential took the relaxation's first steps, and DFT finished it. No distortion of lower symmetry was looked for, except any that an order of spins or orbitals brings, so the crystal may be unstable against one.", "The hull is built from a list of measured and predicted phases of these elements, in the same method. Most of those were relaxed by a learned potential and then loosely by DFT, which in a few left the potential's cell as it was.", "In our tests the cohesive energies of 22 transition metals missed by 0.4 eV per atom on average, and a compound carries its elements' errors in proportion.", "The formation energy leaves out zero-point energy, which matters with so much hydrogen, and in our tests those of compounds rich in N–H bonds lay 0.06 to 0.19 eV per atom below their measured enthalpies.", "The cohesive energy is relative to free atoms, and not to free molecules.", "A label such as H1 counts that element's sites, in the structure's order.", "Our list of phases has no other structure of this formula, so none was compared.", "In a wide-gap oxide of Ti, V, Nb, Ta, Mo or W, the gap in r²SCAN+rVV10 is typically 0 to 15% below the measured edge of absorption, by our tests."], "structure": {"cell": {"a": 9.204, "b": 8.811, "c": 7.504}, "sites": [["N", "8d", 0.0465, 0.0244, 0.0711], ["H", "4c", 0.2714, 0.25, 0.8563], ["H", "4c", 0.3166, 0.25, 0.0586], ["H", "8d", 0.0152, 0.5786, 0.8326], ["H", "8d", 0.0957, 0.5714, 0.1251], ["H", "8d", 0.1258, 0.1004, 0.0221], ["Nb", "4c", 0.1334, 0.25, 0.4737], ["O", "4c", 0.232, 0.25, 0.9777], ["O", "4c", 0.4825, 0.25, 0.1711], ["F", "4c", 0.3323, 0.25, 0.6374], ["F", "8d", 0.073, 0.1, 0.6437], ["F", "8d", 0.2419, 0.0936, 0.3492]], "relaxed_in": "r²SCAN+rVV10", "before_relaxation": {"source": "a calculated one from the Materials Project", "space_group": "Pnma", "cell": {"a": 9.453, "b": 9.083, "c": 7.743}, "sites": [["N", "8d", 0.0416, 0.0175, 0.0755], ["H", "4c", 0.2608, 0.25, 0.8679], ["H", "4c", 0.3098, 0.25, 0.0626], ["H", "8d", 0.0248, 0.5602, 0.8297], ["H", "8d", 0.0895, 0.5804, 0.1208], ["H", "8d", 0.1199, 0.0965, 0.042], ["Nb", "4c", 0.1365, 0.25, 0.4749], ["O", "4c", 0.2241, 0.25, 0.9873], ["O", "4c", 0.4857, 0.25, 0.1642], ["F", "4c", 0.3354, 0.25, 0.6376], ["F", "8d", 0.0776, 0.1012, 0.6429], ["F", "8d", 0.2456, 0.0969, 0.3506]]}}, "values": {"formation_energy_eV_per_atom": -1.617, "energy_above_hull_meV_per_atom": 68, "cohesive_energy_eV_per_atom": 4.13, "band_gap_eV": 5.35, "gap_is_direct": true, "least_direct_gap_eV": 5.35, "density_g_per_cm3": 2.79, "volume_Å3_per_atom": 8.45, "magnetic_order": "none", "dimensions_of_bonding": 0, "is_polar": false, "nearest_neighbours_Å": {"H–O": 0.98, "N–H": 1.04, "H–F": 1.71, "Nb–O": 1.76, "Nb–F": 1.92}, "neighbours": {"N": "3 H (2 at 1.04 and 1 at 1.06 Å) and 1 N at 1.43 Å", "H1": "1 O at 0.98 Å, facing 1 F at 1.74 Å (O–H···F 177°)", "H2": "1 O at 0.99 Å, facing 1 O at 1.74 Å (O–H···O 171°)", "H3": "1 N at 1.04 Å, facing 1 O at 1.94 Å (N–H···O 143°)", "H4": "1 N at 1.04 Å, facing 1 F at 1.71 Å (N–H···F 159°)", "H5": "1 N at 1.06 Å, facing 1 O at 1.67 Å (N–H···O 166°)", "Nb": "1 O at 1.76 Å and 5 F (2 at 1.92, 2 at 1.94 and 1 at 2.20 Å) [NbOF₅ octahedron, uneven bonds, angles 81 to 100°]", "O1": "2 H at 0.98 and 0.99 Å (106° apart)", "O2": "1 H at 1.74 Å (bonded to another atom) and 1 Nb at 1.76 Å", "F1": "3 H (2 at 1.71 and 1 at 1.74 Å) (bonded to other atoms) and 1 Nb at 2.20 Å", "F2 and F3": "1 Nb at 1.92 to 1.94 Å"}, "lowest_mixture_of_other_formulas": [{"formula": "(NH4)2NbOF5", "space_group": "C2/c", "share_of_atoms": 0.63, "formation_energy_eV_per_atom": -1.689, "structure_is_from": "the Materials Project"}, {"formula": "NbO2H5F6", "space_group": "P-1", "share_of_atoms": 0.207, "formation_energy_eV_per_atom": -2.193, "structure_is_by_analogy": true}, {"formula": "H2O", "space_group": "R-3", "share_of_atoms": 0.111, "formation_energy_eV_per_atom": -1.067, "structure_is_from": "the Materials Project"}, {"formula": "N2", "space_group": "P4_2/mnm", "share_of_atoms": 0.037, "formation_energy_eV_per_atom": -0.047, "structure_is_from": "the Materials Project"}, {"formula": "NbO2F", "space_group": "P3_121", "share_of_atoms": 0.015, "formation_energy_eV_per_atom": -3.109, "structure_is_from": "our own calculations"}], "energy_above_that_mixture_meV_per_atom": 68}, "notes_on_the_results": {"notes": ["The strongest bonds, judged by their lengths, form separate N₂H₆, NbOF₅ and H₂O groups, and the shortest contact between those is H–O at 1.67 Å. Between atoms other than H it is N–F at 2.64 Å.", "The formation energy is relative to N₂ molecules, H₂ molecules, bcc Nb, O₂ molecules and F₂ molecules.", "The relaxed crystal is itself among the listed phases, one from the Materials Project, and the Materials Project or the COD lists a sample in its space group.", "No moments survive from a start with parallel spins.", "The band gap is direct, at Γ."]}, "run_times": {"relaxation_and_ground_state": ["The learned potential PET-MAD, first guess at the structure, which DFT may not use (72 atoms): 23 s on 4 vCPUs (AMD EPYC).", "r²SCAN+rVV10 single point (72 atoms, 3×3×3 k-mesh, spin-polarised): 18 s on 16 vCPUs (Intel Xeon).", "r²SCAN+rVV10 relaxation, 2 runs (72 atoms): 43 s (72 k-points, 2 steps) and 44 s (3×3×3 k-mesh, 9 steps) on 16 vCPUs (Intel Xeon).", "r²SCAN+rVV10 single point with band energies, 2 runs (72 atoms, 3×3×3 k-mesh): 26 s (bands at 4 k-points) and 35 s (bands at 42 k-points) on 16 vCPUs (Intel Xeon).", "Together these used 46 vCPU-minutes."]}}